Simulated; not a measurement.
{"fragment": "CH2", "formula": "CH2", "covered_by": "chd*, 3 in the cell, or 1.9 a nm²", "abbreviations": {"chd": "1,3-cyclohexadiene, C6H8"}, "face": "Ru(0001)", "about": "Part of a network of reactions for the thermal atomic layer deposition of Ru on itself. The slab was cut from the crystal at rev-vdW-DF2's lattice (a = 2.711, c = 4.276 Å), and is 6.4 Å thick, with its lowest 50% of atoms held. In rev-vdW-DF2's tests of this slab with Cl, CO and an adatom, a finer k-mesh than the energies' moved an energy of adsorption by up to 0.01 eV (0.5%), a wider cell (where the site was the same) by 0.01 eV (0.6%), and more held layers by 0.07 eV (3.3%), where the percentages are of those energies' mean size.", "method": "Plane-wave PAW DFT in our DFT code. rev-vdW-DF2 made the structures and vibrations, from starts that learned potentials proposed, and r²SCAN+rVV10, optB88-vdW and RPBE are single points on those structures. optB88-vdW is close kin to rev-vdW-DF2, so their agreement shows little. RPBE has no dispersion, so it binds large fragments too weakly, to the slab and to each other. A star marks what is adsorbed. Energies are electronic, with no zero-point energy unless they say so. PET-MAD ran with D3 dispersion. The slab is Ru100, with its lowest 50 atoms held, in a cell of 1.59 nm² by 22.5 Å, with a dipole correction. Its k-mesh is 2×2 shifted for structures and 3×3 shifted for energies, which are extrapolated from a Gaussian smearing of 0.2 eV. Each energy had a search for lower electronic states. rev-vdW-DF2's also tested for a magnet, and the other methods have spin only where it found one. In a bond or a structure the slab's atoms are marked (s) and the layer's (l), and z is from the slab's highest atom under the layer alone. Atoms count as bonded within 1.22 times the sum of their covalent radii plus 0.1 Å, and hollows of different stacking aren't told apart. Wavenumbers are with the slab held still, so by the reduced mass the stretch of a bond to one of its atoms is too low, by up to about half where that atom is much the lighter. The layer is held still too, so the stretch of a heavy atom's bond to one of its light atoms can be several times too low. The layer's copies are spectators, and whatever the equation names is added to them. Every structure has that same count, which stay whole on the slab but are arranged anew, and its energy is taken against the layer alone, as its own search arranged it, which needn't be the lowest way. What is added can squeeze the spectators into the rest of a small cell, which can cost more than on a wide face at this coverage. Only a metal atom that is added, bare or in a complex, may bond to spectators, and not if one of its ligands is their like. Any other bond to one counts as another species, and so as another step. Whether such a layer would form, or last at a process's temperature, isn't tested here.", "the_layer_alone_in_rev-vdW-DF2": {"copies_by_their_bonds": {"C to 1 Ru (×3); C to 2 Ru; H to 1 Ru": 3}}, "known_errors": ["Against 9 binding energies of H, O and small molecules on Ru, Rh and Ir, derived from measurements, the mean absolute error was 0.33 eV (29% of the mean size) in rev-vdW-DF2, 0.49 (43%) in r²SCAN+rVV10, 0.33 (29%) in optB88-vdW and 0.29 (25%) in RPBE. In rev-vdW-DF2, all of them were too strong. RPBE's error is mostly that of NH₃ and two alkanes, which it binds too weakly or not at all. In rev-vdW-DF2, 7 differences between them of over 0.2 eV (0.61 on average) were 25% off, and 100% had the right sign. So rev-vdW-DF2 missed our pass mark (0.2 eV and 25%, with differences under 50% off and 85% right in sign). Trends between faces are barely tested. No measured case had a halogen, a precursor or a large ligand, or was on Mo or a compound.", "That check is of clean faces. Among spectators only two values were checked, water's binding among O on Ru and CO's barrier to burning among O on Rh (with 0.44 of a layer, against the measured 0.5), and the mean absolute error was 0.18 eV (20% of the mean size) in rev-vdW-DF2, 0.33 (37%) in r²SCAN+rVV10, 0.18 (21%) in optB88-vdW and 0.27 (30%) in RPBE. These are too few for a pass.", "A lower arrangement may exist. A fragment that is no step's reactant has seldom had such a start.", "Of 161 random states and tops on covered faces, a search twice as long from another seed found one lower by over 0.1 eV for 29 (18%), by 1.12 eV at most, and only a higher one for 25. It found one for 1 of the 2 that had none.", "In 14 random cases with no spin in the narrower cells, VASP's r²SCAN+rVV10 gave the saddles' heights over their two ends within 0.008 eV of this program's on average (1.0% of their mean size), and 0.04 eV at worst."], "search": "The learned potential PET-MAD relaxed 73 starts, and then 32 changes to the lowest. Some were set aside, as a spectator broke up (13 starts); it bonded to a spectator (3 starts). Another learned potential relaxed the lowest again. DFT relaxed 4 of the proposed structures.", "reaction": "CH4(g) → CH2* + H2(g)", "its_energy_eV": {"covered": {"rev-vdW-DF2": 0.54, "r²SCAN+rVV10": 0.51, "optB88-vdW": 0.66, "RPBE": 1.15, "range": "0.64 eV, 90% of their mean size (0.15 eV without RPBE)", "signs": "agree"}, "clean": {"rev-vdW-DF2": 0.4, "r²SCAN+rVV10": 0.37, "optB88-vdW": 0.51, "RPBE": 0.94}}, "rise_from_the_clean_face_eV": {"rev-vdW-DF2": 0.14, "r²SCAN+rVV10": 0.14, "optB88-vdW": 0.15, "RPBE": 0.21, "range": "0.07 eV, 44% of their mean size (0.01 eV without RPBE)", "signs": "agree"}, "in_rev-vdW-DF2": {"bonded": "C to 3 Ru; H to 1 Ru", "bonded_on_the_clean_face": "C to 3 Ru; H to 1 Ru", "bonds_to_the_slab_Å": {"C1–Ru(s)": [2.06, 2.07, 2.15], "H3–Ru(s)": [1.8]}, "own_bonds_Å": {"C1–H2": 1.1, "C1–H3": 1.23}, "bader_charge_e": -0.51, "bader_charges_e": {"C1": -0.52, "H2": 0.06, "H3": -0.04}, "work_function_eV": {"the_layer_alone": 3.68, "with_it": 3.58}, "wavenumbers_cm-1": "308 358 410 501 642 662 1518 1826 2941", "to_the_nearest_spectators_Å": ["H3–H(l) 2.76", "H3–H(l) 3.13", "C1–H(l) 3.76"], "structure_Å": "C1 0.00 0.00 1.27; H2 0.40 0.20 2.28; H3 -1.02 -0.59 1.62; Ru(s) -1.44 -0.81 -0.11; Ru(s) 1.34 -0.86 -0.06; Ru(s) -0.06 1.56 -0.08; H(l) -2.67 -2.80 1.71; H(l) -4.08 -0.13 2.05; H(l) -0.10 3.56 2.48"}, "notes": ["Some of the clean face's values are from a cell of another width."], "run_times": ["a search for a fragment's layers with the learned potential PET-MAD (226 atoms): 4,389 s on 16 vCPUs (AMD EPYC).", "anneals by molecular dynamics, and relaxations with a learned potential, and not DFT (142 atoms): 111 s on one shared H100.", "relaxations with a learned potential, and not DFT, 2 runs (142 to 145 atoms): 1 to 3 s each on one shared H100.", "rev-vdW-DF2 relaxation of a slab in our DFT code, 8 runs (142 to 145 atoms): 220 to 403 s each on 16 vCPUs (AMD EPYC, Intel Xeon).", "rev-vdW-DF2 single point on a slab in our DFT code, with a search for lower electronic states, 4 runs (142 to 145 atoms): 122 to 1,234 s each on 16 vCPUs (AMD EPYC, Intel Xeon).", "a search for a fragment's poses with the learned potential PET-MAD (103 atoms): 221 s on 16 vCPUs (Intel Xeon).", "a search for a fragment's poses among spectators with the learned potential PET-MAD (145 atoms): 502 s on 16 vCPUs (Intel Xeon).", "r²SCAN+rVV10 single point on a slab in our DFT code, with a search for lower electronic states, 2 runs (142 to 145 atoms): 384 to 410 s each on 16 vCPUs (AMD EPYC, Intel Xeon).", "optB88-vdW single point on a slab in our DFT code, with a search for lower electronic states, 2 runs (142 to 145 atoms): 143 to 202 s each on 16 vCPUs (Intel Xeon).", "RPBE single point on a slab in our DFT code, with a search for lower electronic states, 2 runs (142 to 145 atoms): 110 to 170 s each on 16 vCPUs (Intel Xeon).", "rev-vdW-DF2 force constants of an adsorbate by finite differences in our DFT code (145 atoms): 1,048 s on 16 vCPUs (Intel Xeon)."]}